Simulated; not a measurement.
{"formula": "MgMoB4", "space_group": "P6/mmm", "property": "orbital make-up of the electronic states", "method": {"name": "r²SCAN, with Löwdin's projections of the states", "program": "our DFT code", "known_error": "In our tests on 61 crystals, our DFT code and VASP agreed within 0.05 eV on a centre and 1 point on a share nine times in ten, but another choice of orbitals often changes a share by 10 to 60% of itself, and typically moves a centre by 0.1 eV, or by 0.3 for an early metal's d and 0.7 for a metal's p."}, "notes": ["Our DFT code projects the states on free atoms' orbitals, made orthogonal by Löwdin's method, and our own script averages over energy, so counts and shares are approximate.", "A shell's centre is the mean energy of the middle 80% of its filled states, over all its element's atoms, and its marks are the means around their 10% and 90% points. Its count includes its share of the bonds, so a formally empty shell has one too.", "Energies are from the Fermi level, and states are counted down to −17 eV. A shell may have gaps between its marks, so its centre is a mean and needn't be a level. Weight in a distant band can pull a mark far out, and the centre too.", "Densities of states are of both spins, and are converged to about 5%, except beside narrow peaks and in dips. Those at the Fermi level are averaged over about 0.1 eV, so beside a steep edge they take in its tail.", "The rest of the states lies in shells that aren't named, such as most elements' outer s, or in no orbital, as between the atoms. Most metals' empty p shells aren't projected on, so their neighbours' counts and shares take in part of that weight."], "values": {"filled_shells": {"Mo 4d": {"electrons_per_atom": 5.0, "centre_eV": -4.1, "lower_mark_eV": -8.9, "upper_mark_eV": -0.8}, "B 2p": {"electrons_per_atom": 2.7, "centre_eV": -5.37, "lower_mark_eV": -10.2, "upper_mark_eV": -2.1}}, "states_at_the_fermi_level_per_eV_per_atom": 0.16, "mean_states_per_eV_per_atom_in_ranges_from_the_fermi_level": {"−1.5 to 0 eV": 0.21, "−0.3 to 0 eV": 0.16, "0 to 0.3 eV": 0.18, "0 to 1.5 eV": 0.33}, "shares_at_the_fermi_level_percent": {"Mo 4d": 52, "B 2p": 40, "the rest": 8}, "states_at_the_fermi_level_per_eV_per_atom_of_its_element": {"Mo 4d": 0.5, "B 2p": 0.097}}, "structure": {"cell": {"a": 3, "c": 6.97}, "sites": [["Mg", "1a", 0, 0, 0], ["Mo", "1b", 0, 0, 0.5], ["B", "4h", "1/3", "2/3", 0.2577]], "relaxed_in": "r²SCAN", "starting_structure": "a calculated one, made by putting other elements into a structure from the Materials Project or the Crystallography Open Database and relaxing it with the learned potential PET-OMat"}, "ground_state": {"method": "r²SCAN", "program": "our DFT code", "energy_above_hull_meV_per_atom": 33, "magnetic_order": "none"}, "notes_on_the_results": {"notes": ["Within 1.5 eV of the Fermi level the density of states, per eV and atom and averaged over about 0.1 eV, is highest (0.60) at +0.70 eV. It stays above half of that from +0.53 to +1.23 eV. Within 1.5 eV of the Fermi level it is lowest (0.092) at the lower end of that range.", "The remaining notes are on the crystal's structure and ground state.", "The crystal lies 33 meV per atom above another structure of this formula, one from OQMD in space group Immm."]}, "run_times": {"this_property": ["Our DFT code, r²SCAN single point with density of states (6 atoms, 980 k-points, 6,250-point k-mesh for the density of states): 8 s on 4 vCPUs (AMD EPYC)."]}}